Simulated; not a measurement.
{"property": "capture of carriers at a defect's level", "host": "zinc-blende ZnS", "formula": "ZnS", "space_group": "F-43m", "defect": "a vacancy of Zn", "symbol": "v_Zn", "level": "(-1/-2)", "series": ["Capture at the levels of v_Zn in zinc-blende ZnS", "Capture at the (-1/-2) level of v_Zn in zinc-blende ZnS, alone and with a neighbouring defect", "Capture at the (-1/-2) level of defects on a site of Zn in zinc-blende ZnS", "Capture at the (-1/-2) level of a vacancy on a cation's site, in several hosts"], "method": "Every value is calculated by DFT, and not measured, in our plane-wave PAW DFT code. Each is under its method's name: the screened hybrid HSE06; DD-r²SCAN, which is r²SCAN with a share of 1/ε∞ = 0.184 of unscreened exact exchange; the middle-range hybrid HISS; or plain r²SCAN, whose gap is too narrow. The cell has 216 sites, on r²SCAN's lattice, with one mean-value k-point and smooth cutoffs centred on 300 eV (HSE06 and HISS) and 360 eV (DD-r²SCAN and r²SCAN). Each charge's start came from a search of many sites, shapes and spins in r²SCAN and HSE06, on an earlier build. HSE06 relaxed those starts. To find two states that a downhill path joins, one charge's structure is then given the other charge and relaxed. Each method relaxed both states at those spins, and followed each along the line through the minima, with closed shells kept unpolarised. Lower electronic states were searched for at both minima's structures, and not at the other points. The points take a looser SCF tolerance than the default, which moved a test's energy by under 0.2 meV. Where the carrier leaves its orbital on the defect, the difference of the two curves is extended as a straight line. Levels have Kumagai and Oba's correction (Phys. Rev. B 89, 195205), and count from that method's own band edges. The ions beyond the cell are added, as a second vibration that a point charge displaces, to the relaxation energies, Huang–Rhys factors, light, barriers and cross-sections. Cross-sections follow Alkauskas, Yan and Van de Walle (Phys. Rev. B 90, 075202), on each method's anharmonic curves. All take HSE06's electron–phonon coupling with the bands within 26 meV of the edge, uncorrected for the cell's charge, and a point charge's Sommerfeld factor at HSE06's harmonic mean mass. That analysis is by our own code. There is no spin–orbit coupling, dispersion term, vibrational entropy or narrowing of the gap by vibrations.", "lab_check": {"result": "This kind missed most of the marks that were set before it was compared with measurements. Only its levels passed. The figures are HSE06's, mostly for Si, Ge and GaN, and no gate oxide or silicon nitride was checked.", "levels": "Passed in HSE06 and DD-r²SCAN, and missed in the other two. 55 of 57 were found, and missed by 0.13 eV on average (10% of the gap), and by up to 0.67. DD-r²SCAN's missed by 0.13, HISS's by 0.18 and r²SCAN's by 0.28. Differences within a host missed by 0.14 eV, which is 90% of their mean size, though those over 0.2 eV had the right sign in 93% of pairs. The only three in oxides (Ga₂O₃ and ZnO) were all about 0.4 eV too shallow (34 to 71% of their depth). HSE06's gaps of GaN and AlN are 8% too narrow, and the other hybrids' 5 to 16% too wide. Oxides' gaps may be further off.", "relaxation_energies": "Missed. 20 were too large by 0.17 eV on average (53% of the measured mean), as an offset and not a factor, and the other hybrids' were larger still. In GaN about 0.07 eV of that comes from how the measured ones are defined. Changes within a host were good to 28%, and those over 0.1 eV had the right sign in 96% of pairs. Ten phonon energies were 37% too low, largely as they leave out the ions beyond the cell.", "light": "Missed. All 16 energies were too low, by 0.45 eV on average (17%; DD-r²SCAN's missed by 12% and HISS's by 11%) and by up to 1.3 in ZnO, though changes over 0.2 eV within a host all had the right sign. Ten widths in GaN were within 11% on average, but their order was unreliable.", "cross_sections": "Missed badly. 30 of 44 got a value. The 16 that release under three times their relaxation energy were off by a median factor of 10, and by up to 10⁵. The other 14 were off by a median factor of about 6,000, and by up to 10¹⁰ or more, nearly all too low, as were all 7 at attractive centres.", "barriers": "Missed. The cross-sections' own had a value for only 11, which missed by 0.02 eV on average, or as much as their size. Of the 16 classical barriers on the curves, 8 were under 0.1 eV, and the rest were 0.12 to 2.3 eV. So a high barrier or a small cross-section here doesn't show that the real capture is slow."}, "known_error": "A random sample, of 69 levels of 25 defects, was repeated in HSE06 in a cell about twice as large, at one k-point. In gaps over 2 eV the levels moved by 0.3% of the gap on average, the relaxation energies by 1.5% of their mean and the barriers by 5% of theirs. In narrower gaps those were 1.3%, 7% and 27%, the last mostly in a few cases. Cross-sections typically moved under twofold, but at worst by over 10⁵ (in Ge). By the later, fuller set of those repeats, about one in nine distances between the minima, and one in seven Huang–Rhys factors, moved by 10% or more. Searching 26 crossings in all coordinates changed their barriers by about 20% of their mean, and lowered 5 by over 0.1 eV. In a small cell, VASP's HSE06 repeated 172 sums of the two relaxation energies to 0.3% of their mean in the wider gaps, and to 0.5% in the narrower. In one more it ended in another electronic state, and was 55% higher. A barrier that rests on an extended curve is rough. Searching 61 defects again, with three times the random moves, found a lower state at 7 of their 183 stable charges (4%).", "definitions": "Q is the mass-weighted distance along the straight line from the higher charge's minimum (x = 0) to the lower's (x = 1). A charge's relaxation energy is its energy at the other's structure above its own minimum. Its phonon energy is from the cell's curvature along Q about that minimum, and its Huang–Rhys factor counts the phonons in its relaxation. A barrier on the curves is the least classical energy at which the two states meet, with the carrier at its band's edge. Tunnelling or a crossing off the line can make a real activation energy far lower, and a repulsive centre's field adds to it. Marcus's is (released − λ)²/4λ, for the mean relaxation energy λ, where the two are within twofold. A capture is inverted if it releases more than the final charge's relaxation energy. Light's energies are vertical ones, between the level and that band's edge. They're given where they lie in the gap and both charges keep the carrier on the defect, and don't show that it glows. A width is at half height, for a Gaussian. It takes one vibration along the line for all those in the cell, and so is narrower than they would give wherever soft and stiff ones both take part. A cross-section is for direct capture by many phonons alone, into one final structure, and is the coefficient over √(3kT/m), with the density-of-states mass. It leaves out capture through excited or hydrogen-like states, other vibrations, Auger capture and light, so a real one can be far larger. The carrier is taken to be in its band, though many oxides trap holes by themselves. A host's atom between the sites, with an empty site beside it, has sometimes just swung aside by about 1 Å, with its bonds whole. A small v is a vacancy.", "notes_with_values_in_HSE06_unless_they_name_another_method": ["Some of these results are doubtful; see the notes after them."], "band_gap_eV": {"HSE06": 3.38, "DD-r²SCAN": 3.94, "HISS": 3.92, "r²SCAN": 2.71}, "level_above_valence_band_eV": {"HSE06": 0.87, "DD-r²SCAN": 1.11, "HISS": 1.14, "r²SCAN": 0.6}, "distance_between_the_minima_u½Å": {"HSE06": 2.9, "DD-r²SCAN": 3.11, "HISS": 3.47, "r²SCAN": 1.13}, "longest_move_of_an_atom_Å": {"HSE06": 0.19, "DD-r²SCAN": 0.22, "HISS": 0.26, "r²SCAN": 0.05}, "part_of_each_relaxation_energy_from_ions_beyond_the_cell_eV": 0.08, "states": [{"charge": -1, "net_spin_μB": 1, "structure_in_HSE06": "A 4-fold site of Zn is empty.", "relaxation_energy_eV": {"HSE06": 0.26, "DD-r²SCAN": 0.3, "HISS": 0.45, "r²SCAN": 0.14}, "phonon_energy_meV": {"HSE06": 15, "DD-r²SCAN": 16, "HISS": 17, "r²SCAN": 18}, "Huang_Rhys_factor": {"HSE06": 14.0, "DD-r²SCAN": 16.0, "HISS": 23.0, "r²SCAN": 4.8}}, {"charge": -2, "net_spin_μB": 0, "structure_in_HSE06": "A 4-fold site of Zn is empty.", "relaxation_energy_eV": {"HSE06": 0.4, "DD-r²SCAN": 0.46, "HISS": 0.57, "r²SCAN": 0.15}, "phonon_energy_meV": {"HSE06": 18, "DD-r²SCAN": 18, "HISS": 18, "r²SCAN": 21}, "Huang_Rhys_factor": {"HSE06": 20.0, "DD-r²SCAN": 23.0, "HISS": 28.0, "r²SCAN": 5.2}}], "electron_capture": {"reaction": "v_Zn(-1) + e⁻ → v_Zn(-2)", "centre": "repulsive", "energy_released_eV": {"HSE06": 2.51, "DD-r²SCAN": 2.83, "HISS": 2.78, "r²SCAN": 2.1}, "barrier_on_the_curves_eV": {"DD-r²SCAN": "over 2.5", "r²SCAN": "over 2.5"}, "Marcus's_barrier_eV": {"HSE06": "over 2.5", "DD-r²SCAN": "over 2.5", "HISS": "over 2.5", "r²SCAN": "over 2.5"}, "emitted_light_eV": {"HSE06": 2.1, "DD-r²SCAN": 2.37, "HISS": 2.21, "r²SCAN": 1.95}, "its_width_at_0_K_eV": {"HSE06": 0.24, "DD-r²SCAN": 0.25, "HISS": 0.27, "r²SCAN": 0.17}, "absorbed_light_that_frees_the_carrier_eV": {"HSE06": 2.77, "DD-r²SCAN": 3.13, "HISS": 3.23, "r²SCAN": 2.24}, "doubts_on_the_cross_section": "In HSE06 the capture releases over three times its relaxation energy, where one vibration gives far too little, and other routes usually take over.", "direct_multiphonon_cross_section_at_300_K_cm²": {"HSE06": "under 1e-24", "DD-r²SCAN": "under 1e-24", "HISS": "under 1e-24", "r²SCAN": "under 1e-24"}, "in_HSE06": {"coupling_eV_per_u½Å": 0.0034, "coupling_taken_at": "v_Zn(-1)", "Sommerfeld_factor_at_300_K": 0.021}}, "hole_capture": {"reaction": "v_Zn(-2) + h⁺ → v_Zn(-1)", "centre": "attractive", "energy_released_eV": {"HSE06": 0.87, "DD-r²SCAN": 1.11, "HISS": 1.14, "r²SCAN": 0.6}, "barrier_rests_on_an_extended_curve_in": "HSE06, DD-r²SCAN, HISS and r²SCAN", "barrier_on_the_curves_eV": {"HSE06": "0.4 to 0.7, by where the extension begins", "DD-r²SCAN": "0.4 to 1.1, by where the extension begins"}, "Marcus's_barrier_eV": {"HSE06": 0.22, "DD-r²SCAN": 0.34, "HISS": 0.2, "r²SCAN": 0.37}, "emitted_light_eV": {"HSE06": 0.61, "DD-r²SCAN": 0.8, "HISS": 0.7, "r²SCAN": 0.47}, "its_width_at_0_K_eV": {"HSE06": 0.16, "HISS": 0.2, "r²SCAN": 0.16}, "absorbed_light_that_frees_the_carrier_eV": {"HSE06": 1.27, "DD-r²SCAN": 1.57, "HISS": 1.71, "r²SCAN": 0.76}, "doubts_on_the_cross_section": "An attractive centre often captures much faster through its hydrogen-like states.", "direct_multiphonon_cross_section_at_300_K_cm²": {"HISS": 2.6e-17, "r²SCAN": 5.6e-17}, "in_HSE06": {"coupling_eV_per_u½Å": 0.029, "coupling_taken_at": "v_Zn(-1)", "Sommerfeld_factor_at_300_K": 24.0}}, "agreement_between_methods": {"the_level_lies": {"in the gap's lower half": "HSE06, DD-r²SCAN, HISS and r²SCAN"}, "the_lower_barrier_on_the_curves_is": {"the hole's": "HISS and r²SCAN"}, "the_electron's_capture_is": {"inverted": "HSE06, DD-r²SCAN, HISS and r²SCAN"}, "the_hole's_capture_is": {"inverted": "HSE06, DD-r²SCAN, HISS and r²SCAN"}, "range_of_λ_among_the_hybrids_as_percent_of_its_mean": 43}, "atoms_in_HSE06": {"orbital_that_takes_the_carrier": "By Löwdin's projections at x = 0.5 and one k-point, which can make like atoms differ, it has 51% on S4 (mostly p), 7% on S2 (mostly p) and 6% on S3 (mostly p), and 7% on the half of the atoms that is furthest from the defect.", "bonds_and_near_distances_that_change_most_Å_from_-1_to_-2": ["S1–S4 3.761 → 3.646", "S4–S3 3.757 → 3.648", "S4–S2 3.756 → 3.647", "Zn1–S4 2.349 → 2.259", "Zn2–S4 2.349 → 2.259", "Zn3–S4 2.347 → 2.259", "S6–Zn1 2.314 → 2.363", "Zn2–S7 2.314 → 2.363", "S5–Zn1 2.314 → 2.363"], "shortest_distances_between_a_vacancy's_neighbours_Å": ["S–S 3.63 → 3.65 (3.81 in the perfect crystal)", "S–S 3.63 → 3.65 (3.81 in the perfect crystal)", "S–S 3.63 → 3.65 (3.81 in the perfect crystal)", "S–S 3.76 → 3.65 (3.81 in the perfect crystal)", "S–S 3.76 → 3.65 (3.81 in the perfect crystal)", "S–S 3.76 → 3.65 (3.81 in the perfect crystal)"], "columns": "atom | place at x = 0, in Å from the defect's middle | move to x = 1, in Å | moments at x = 0 and 1, in μB | Bader charges likewise", "nearest_atoms": ["S1 | -1.26 -1.26 1.31 | -0.03 -0.03 -0.02 | 0.03 0.00 | -0.93 -0.93", "S2 | 1.31 -1.25 -1.25 | -0.02 -0.03 -0.03 | 0.04 0.00 | -0.92 -0.93", "S3 | -1.26 1.31 -1.25 | -0.03 -0.02 -0.03 | 0.04 0.00 | -0.92 -0.93", "S4 | 1.40 1.40 1.40 | -0.11 -0.11 -0.11 | 0.62 0.00 | -0.61 -0.93", "Zn1 | -0.08 2.69 2.69 | 0.14 -0.06 -0.06 | 0.02 0.00 | 0.98 0.97", "Zn2 | 2.69 -0.08 2.69 | -0.06 0.14 -0.06 | 0.02 0.00 | 0.98 0.97", "Zn3 | 2.69 2.69 -0.07 | -0.06 -0.06 0.14 | 0.02 0.00 | 0.98 0.97", "S5 | -1.37 1.33 4.05 | 0.02 0.02 -0.01 | 0.00 0.00 | -0.98 -0.99", "S6 | -1.37 4.05 1.33 | 0.02 -0.02 0.01 | 0.00 0.00 | -0.98 -0.99", "S7 | 4.05 -1.37 1.33 | -0.02 0.02 0.02 | 0.00 0.00 | -0.98 -0.99"]}, "curves_in_HSE06": {"columns": "x | Q in u½Å | the cell's energy in eV above its own minimum, of v_Zn(-1) | of v_Zn(-2). Brackets mark a point that the curve leaves out, as one charge's electrons are changing their state there or before it, and a dash one that wasn't obtained.", "points": ["-3.21 | -9.31 | 2.586 | 4.932", "-2.35 | -6.84 | 1.395 | 3.292", "-1.57 | -4.56 | 0.610 | 2.008", "-0.82 | -2.38 | 0.161 | 1.037", "0.00 | 0.00 | 0.000 | 0.317", "0.25 | 0.73 | 0.013 | 0.178", "0.50 | 1.45 | 0.051 | 0.079", "0.75 | 2.18 | 0.109 | 0.019", "1.00 | 2.90 | 0.176 | 0.000", "1.65 | 4.80 | (0.353) | 0.139", "2.36 | 6.87 | – | 0.594", "3.11 | 9.03 | – | 1.392", "3.91 | 11.35 | – | 2.598"]}, "host_crystal": {"primitive_cell_Å": ["2.6951 -2.6951 0.0000", "-2.6951 0.0000 -2.6951", "2.6951 2.6951 0.0000"], "supercell_matrix": [[-3, 0, 3], [-3, 0, -3], [-3, -6, -3]], "nearest_image_Å": 16.2, "means_over_directions_in_r²SCAN": {"optical_permittivity": 5.43, "static_permittivity": 8.53, "mean_longitudinal_optical_phonon_meV": 42}, "masses_of_one_band_and_valley_in_HSE06": {"electron": {"density_of_states": 0.2, "harmonic_mean": 0.2}, "hole": {"density_of_states": 1.0, "harmonic_mean": 0.39}}}, "notes_on_the_results": {"notes_with_values_in_HSE06_unless_they_name_another_method": ["v_Zn(-1) is never the lowest charge (a negative U), by at least 0.07 eV: 0 and -2 are equal at 0.94 eV from the valence band's edge.", "In DD-r²SCAN the range of the hole's barrier includes an extension from a point at which two orbitals seem to mix, which tends to be too high.", "In DD-r²SCAN the carrier changes its orbital on the defect between the minima. The curves keep to one orbital, so barriers beyond that change are less sure.", "In r²SCAN v_Zn(-1) has a partly filled level, so its values are less sure."]}, "run_times": ["HSE06 relaxation and search for lower electronic states in our DFT code, 3 runs (215 atoms): 23 to 31 s each on one H100.", "HSE06 in our DFT code: both charges' relaxations, the points of both curves, and the searches for lower electronic states (215 atoms): 301 s on one H100.", "HSE06 relaxation of the perfect supercell, and band edges in the primitive cell, in our DFT code (216 atoms): 21 s on one H200.", "HSE06 electron–phonon couplings with the band edges in our DFT code (215 atoms): 126 s on one H100.", "DD-r²SCAN in our DFT code: both charges' relaxations, the points of both curves, and the searches for lower electronic states (215 atoms): 339 s on one H100.", "DD-r²SCAN relaxation of the perfect supercell, and band edges in the primitive cell, in our DFT code (216 atoms): 14 s on one H200.", "HISS in our DFT code: both charges' relaxations, the points of both curves, and the searches for lower electronic states (215 atoms): 357 s on one H100.", "HISS relaxation of the perfect supercell, and band edges in the primitive cell, in our DFT code (216 atoms): 30 s on one H200.", "r²SCAN in our DFT code: both charges' relaxations, the points of both curves, and the searches for lower electronic states (215 atoms): 1,676 s on 32 vCPUs (AMD EPYC 9755).", "r²SCAN relaxation of the perfect supercell, and band edges in the primitive cell, in our DFT code (216 atoms): 44 s on 32 vCPUs (Intel Xeon)."]}